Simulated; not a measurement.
{"formula": "CsK2PuO5", "space_group": "Immm", "property": "relaxed structure and formation energy", "method": {"name": "r²SCAN", "program": "dft", "known_error": "On compounds of Pa to Cm in our tests, with or without rVV10, it missed over 50 measured formation enthalpies by 0.07 to 0.08 eV per atom and 147 volumes by 2.2% on average."}, "notes": ["A learned potential took the relaxation's first steps, and DFT finished it. No distortion of lower symmetry was looked for, except any that an order of spins or orbitals brings, so the crystal may be unstable against one.", "The values with spin–orbit coupling rest on a further run, with no atom moved and the spins started along c. All the others leave it out. With Pa to Cm we haven't tested the coupling's effect on the formation energy against measurement, and it can differ much between functionals and between programs.", "The hull is built from a list of measured and predicted phases of these elements, in the same method. Most of those were relaxed by a learned potential and then loosely by DFT, which in a few left the potential's cell as it was.", "In our tests the cohesive energies of Th to Cm missed by up to 1 eV per atom.", "The density takes Pu's mass number as 244.", "A label such as O1 counts that element's sites, in the structure's order.", "The formation energy is relative to bcc Cs, bcc K, distorted δ-Pu (not its usual form, antiferromagnetic in r²SCAN, unlike the real metal) and O₂ molecules.", "Our list of phases has no other structure of this formula, so none was compared.", "A partly filled 5f shell has several states in r²SCAN, and a calculation can end in one that is up to 0.1 eV per atom above the lowest, with another gap and another ranking of the magnetic orders.", "The moments on plutonium are the spins alone, without the orbital moment, which opposes the spin and is usually as large or larger. The real moments on plutonium, and their order, may be quite different, or they may vanish.", "Plutonium has no stable isotope, so this crystal is radioactive.", "Its gap is called direct or indirect in the zone of the magnetic cell, which is twice as large as the crystal's primitive cell and folds its bands. r²SCAN puts the filled 5f levels of plutonium too high and the empty ones too low, so the real gap may be much wider than r²SCAN's, as it was by 1.5 to 2 eV in our tests of three dioxides.", "With spin–orbit coupling a gap in r²SCAN is usually too narrow, so it needn't be nearer the real one than the gap without.", "r²SCAN can choose the wrong magnetic order, or give one to a crystal that really has none."], "structure": {"cell": {"a": 4.356, "b": 6.54, "c": 12.012}, "sites": [["Cs", "2a", 0, 0, 0], ["K", "4j", 0.5, 0, 0.2737], ["Pu", "2c", 0.5, 0.5, 0], ["O", "2d", 0.5, 0, 0.5], ["O", "8l", 0, 0.2057, 0.3849]], "relaxed_in": "r²SCAN", "before_relaxation": {"source": "a calculated one from the Alexandria database", "space_group": "Immm", "cell": {"a": 4.381, "b": 6.63, "c": 12.253}, "sites": [["Cs", "2a", 0, 0, 0], ["K", "4j", 0.5, 0, 0.2739], ["Pu", "2c", 0.5, 0.5, 0], ["O", "2d", 0.5, 0, 0.5], ["O", "8l", 0, 0.2059, 0.3856]]}}, "values": {"formation_energy_eV_per_atom": -2.283, "energy_above_hull_meV_per_atom": 0, "cohesive_energy_eV_per_atom": 4.49, "band_gap_eV": 1.93, "gap_is_direct": true, "least_direct_gap_eV": 1.93, "density_g_per_cm3": 5.19, "volume_Å3_per_atom": 19.01, "magnetic_order": "antiferromagnetic", "kind_of_order_is_decided_in_this_method": true, "net_moment_μB_per_formula_unit": 0.0, "formation_energy_with_spin_orbit_eV_per_atom": -2.348, "band_gap_with_spin_orbit_eV": 1.39, "dimensions_of_bonding": 3, "is_polar": false, "nearest_neighbours_Å": {"Pu–O": 1.93, "K–O": 2.71, "Cs–O": 3.22}, "neighbours": {"Cs": "10 O (8 at 3.22 and 2 at 3.27 Å)", "K": "7 O (2 at 2.71, 1 at 2.72 and 4 at 2.89 Å)", "Pu": "6 O (4 at 1.93 and 2 at 2.18 Å) [PuO₆ octahedron, uneven bonds]", "O1": "2 Pu at 2.18 Å (180° apart), 2 K at 2.72 Å and 2 Cs at 3.27 Å", "O2": "1 Pu at 1.93 Å, 3 K (1 at 2.71 and 2 at 2.89 Å) and 2 Cs at 3.22 Å"}, "shortest_distances_of_other_pairs_Å": {"K–Pu": 3.48, "Cs–Pu": 3.93, "Cs–K": 3.94, "K–K": 3.97}, "lowest_mixture_of_other_formulas": [{"formula": "K5PuO6", "space_group": "C2/m", "share_of_atoms": 0.333, "formation_energy_eV_per_atom": -2.114, "structure_is_from": "Alexandria"}, {"formula": "Cs2PuO4", "space_group": "I4/mmm", "share_of_atoms": 0.292, "formation_energy_eV_per_atom": -2.454, "structure_is_from": "the Materials Project"}, {"formula": "K2PuO4", "space_group": "I4/mmm", "share_of_atoms": 0.292, "formation_energy_eV_per_atom": -2.475, "structure_is_from": "the Materials Project"}, {"formula": "CsO2", "space_group": "C2/c", "share_of_atoms": 0.083, "formation_energy_eV_per_atom": -0.957, "structure_is_from": "our own calculations"}], "energy_above_that_mixture_meV_per_atom": -61}, "notes_on_the_results": {"notes": ["Through its 6 O, Pu shares corners with 2 Pu (Pu–O–Pu 180°). That count leaves out Cs and K.", "The relaxed crystal is itself among the listed phases, one from Alexandria."]}, "run_times": {"relaxation_and_ground_state": ["The learned potential PET-OMat, first guess at the structure, which DFT may not use (9 atoms): 7 s on 4 vCPUs (Intel Xeon).", "r²SCAN single point, 13 runs: from 4 s (9 atoms, 45 k-points, light settings) to 38 s (9 atoms, 288 k-points, spin-polarised) on 4 vCPUs, summing to 3.4 min.", "r²SCAN single point, 6 runs (spin-polarised): from 8 s (18 atoms, 30 k-points, light settings) to 51 s (18 atoms, 144 k-points) on 16 vCPUs, summing to 2.2 min.", "r²SCAN relaxation (9 atoms, 48 k-points, spin-polarised, 6 steps): 42 s on 4 vCPUs (AMD EPYC).", "r²SCAN single point with band energies, 2 runs (18 atoms, 144 k-points, spin-polarised): 28 s (bands at 20 k-points) and 66 s (bands at 88 k-points) on 16 vCPUs.", "r²SCAN single point with band energies (18 atoms, 18 k-points, bands at 11 k-points, spin-polarised): 35 s on 4 vCPUs (Intel Xeon).", "r²SCAN+SOC single point with band energies, 2 runs (18 atoms, 18 k-points): 86 s (bands at 11 k-points) and 6.3 min (with a search for the band edges over many further k-points) on 16 vCPUs (Intel Xeon).", "Together these used 3.4 vCPU-hours."]}}